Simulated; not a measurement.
{"formula": "Cr3(PO4)2", "space_group": "P2_1/c", "property": "effective masses", "method": {"name": "r²SCAN+U without spin–orbit coupling or phonons, as the bare bands' conductivity masses, averaged over each edge's carriers at 300 K", "program": "The DFT code and BoltzTraP2 26.3.1"}, "notes": ["A carrier's mass is the harmonic mean over directions.", "The distance to the next band is the least at one k-point, among the states within 0.1 eV of the edge.", "The moments are held in their order, which a real crystal may have lost at 300 K. Another order, even of nearly the same energy, can halve or double a heavy mass.", "Values are capped at 50 mₑ. A heavier mass is only rough, and the interpolation's noise can make it far too light.", "These masses can depend strongly on the U, and with the same U two codes differed by a quarter in one of our tests. Real carriers in such a crystal may hop as small polarons, which are left out.", "The remaining notes are on the crystal's structure and ground state.", "In our tests on oxides, the gap in r²SCAN with a U missed measured ones by 0.5 eV on average, and was about as often too wide as too narrow.", "r²SCAN+U can choose the wrong magnetic order, or give one to a crystal that really has none."], "caution": "Some of these results are doubtful; see the notes after them.", "structure": {"cell": {"a": 4.97, "b": 9.514, "c": 8.099, "beta": 126.84}, "sites": [["Cr", "2a", 0, 0, 0], ["Cr", "4e", 0.2042, 0.1217, 0.6505], ["P", "4e", 0.3421, 0.6814, 0.3496], ["O", "4e", 0.0971, 0.5842, 0.1629], ["O", "4e", 0.2171, 0.6696, 0.817], ["O", "4e", 0.3124, 0.1768, 0.1141], ["O", "4e", 0.3835, 0.6154, 0.5397]], "relaxed_in": "r²SCAN+U (U = 1 eV on Cr)", "starting_structure": "a calculated one from the Materials Project"}, "values": {"electron_mass_mₑ": 14, "electron_masses_by_direction_mₑ": {"normal to the ab plane": 5.2, "along b": 47, "along a": "over 50"}, "electron_density_of_states_mass_mₑ": 15, "effective_density_of_conduction_states_at_300_K_per_cm3": 1.4e+21, "distance_to_the_next_conduction_band_of_its_spin_eV": 0.0, "hole_mass_mₑ": 20, "hole_masses_by_direction_mₑ": {"normal to the ab plane": 10, "along a": 28, "along b": "over 50"}, "hole_density_of_states_mass_mₑ": 13, "effective_density_of_valence_states_at_300_K_per_cm3": 1.2e+21, "distance_to_the_next_valence_band_of_its_spin_eV": 0.0}, "ground_state": {"method": "r²SCAN+U", "program": "dft", "energy_above_hull_meV_per_atom": 41, "magnetic_order": "antiferromagnetic"}, "notes_on_the_results": {"notes": ["Electrons: 5.18 mₑ normal to the ab plane, 47.1 along b and 270 along a, with a harmonic mean of 13.8. Their density-of-states mass, with all bands and valleys, is 14.8 mₑ. At the edge's own wavevector, the next band of its spin lies 0.02 eV higher. Among the states within 0.1 eV of the edge, that vertical distance falls to zero.", "Holes: 10.2 mₑ normal to the ab plane, 28.4 along a and 55 along b, with a harmonic mean of 19.8. Their density-of-states mass, with all bands and valleys, is 12.8 mₑ. At the edge's own wavevector, the next band of its spin lies 0.04 eV lower. Among the states within 0.1 eV of the edge, that vertical distance falls to zero.", "The gap of these bands, 2.10 eV, is well under HSE06's, 3.94, but HSE06 can overstate the gaps of such compounds, so either may be the nearer.", "The magnetic cell is twice as large as the crystal's primitive cell. That folds the bands, so the next band can be the same one, brought from another wavevector.", "The remaining notes are on the crystal's structure and ground state.", "The crystal's relaxation moved far from the starting structure."], "on_the_method": {"known_error": "We have no test on magnets or on bands as narrow as its electrons' and holes', whose masses depend strongly on the functional and the U, and whose real carriers often hop as small polarons."}}, "run_times": {"this_property": ["r²SCAN+U single point with band energies, 6 runs (52 atoms, 60 k-points, spin-polarised): from 45 s (bands at 1 k-point) to 10 min (bands at 320 k-points) on 16 vCPUs (AMD EPYC), summing to 30 min.", "BoltzTraP2, band interpolation and Boltzmann transport (52 atoms, 20 bands, 271 irreducible k-points): 4 s on 4 vCPUs (AMD EPYC).", "Together these used 8.1 vCPU-hours."]}}